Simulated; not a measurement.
{"formula": "Ba8Rh2Pd", "space_group": "C2/m", "property": "plasma frequency and Fermi velocity", "method": {"name": "r²SCAN", "program": "The DFT code and BoltzTraP2 26.3.1", "known_error": "In our tests on 28 metals, its plasma frequencies missed the measured ones by 13% in the median and were mostly too high, most of all in the magnets Fe and FeSn, at 1.7 and 2.6 times the measured."}, "notes": ["BoltzTraP2 interpolated the bands from 884 irreducible k-points. The sums over the Fermi surface are at 300 K, without spin–orbit coupling. The plasma frequency is Drude's, unscreened. All electrons are taken to have one mean free path λ, which isn't calculated. Correlations that make electrons heavier are left out.", "These are the figures of the magnetic order that is given, and can change much with that order."], "values": {"plasma_frequency_eV": 2.06, "rms_fermi_velocity_1e5_m_per_s": 3.39, "resistivity_times_mean_free_path_1e-16_ohm_m2": 42.3, "lowest_plasma_frequency_eV": 2.0, "highest_plasma_frequency_eV": 2.13, "resistivity_times_mean_free_path_along_best_axis_1e-16_ohm_m2": 39.6, "resistivity_times_mean_free_path_along_worst_axis_1e-16_ohm_m2": 44.3, "spin_polarisation_of_current_percent": 4}, "structure": {"cell": {"a": 15.345, "b": 9.108, "c": 7.674, "beta": 107.54}, "sites": [["Ba", "4i", 0.1305, 0, 0.7503], ["Ba", "4i", 0.3734, 0, 0.2668], ["Ba", "8j", 0.1324, 0.2405, 0.2638], ["Rh", "4i", 0.2658, 0, 0.4945], ["Pd", "2a", 0, 0, 0]], "relaxed_in": "r²SCAN", "starting_structure": "a calculated one from the Alexandria database"}, "ground_state": {"method": "r²SCAN", "program": "dft", "energy_above_hull_meV_per_atom": null, "magnetic_order": "ferrimagnetic", "kind_of_order_is_decided_in_this_method": false}, "notes_on_the_results": {"notes": ["The plasma frequency is 2.13 eV at 2° from the normal to the bc plane, 2.03 at 2° from c and 2.00 along b, with a root mean square of 2.06.", "The resistivity times λ is 39.6 × 10⁻¹⁶ Ω m² normal to the bc plane, 43.2 along c and 44.3 along b, with a harmonic mean of 42.3.", "The mean plasma frequency is 1.43 eV for the spin of the positive moments and 1.48 eV for the spin of the negative moments, which add in squares. In these sums the two spins have 0.30 and 0.35 states per eV and atom, with root-mean-square velocities of 3.46 and 3.33 × 10⁵ m/s. With one relaxation time, the current's spin polarisation is 4%, in favour of the spin of the negative moments.", "The remaining notes are on the crystal's structure and ground state.", "The magnetic order is undecided, since the lowest states are too close to rank with confidence. The spin density's absolute value adds up to 2.19 μB per formula unit, and the moments within atomic spheres, without their signs, to 0.01. Before it's relaxed, this state lies 7.2 meV per atom below the one without spin. DFT often gives a metal weak moments that the real one lacks, so this one's may not be real.", "The lowest antiferromagnetic state lies 0.8 meV per atom above this one, with the full k-points and before either is relaxed.", "The energy above the hull has no value, since the competing phases weren't searched for spins that no one atom holds, which could lower them too. The crystal's state without spin lies at least 43 meV per atom above the hull, by our list of measured and predicted phases in the same method, and perhaps much more."]}, "run_times": {"this_property": ["r²SCAN single point with band energies, 2 runs (11 atoms, 168 k-points, spin-polarised): 12 min (bands at 121 k-points) and 22 min (bands at 46 k-points) on 4 vCPUs (Intel Xeon).", "r²SCAN single point with band energies, 6 runs (11 atoms, 168 k-points, spin-polarised): from 2.5 min (bands at 442 k-points) to 5.6 min (bands at 320 k-points) on 16 vCPUs (Intel Xeon), summing to 21 min.", "BoltzTraP2, band interpolation and Boltzmann transport, 4 runs (11 atoms): from 4 s (11 bands, 121 irreducible k-points) to 10 s (12 bands, 884 irreducible k-points) on 4 vCPUs, summing to 25 s.", "Together these used 8.0 vCPU-hours."]}}